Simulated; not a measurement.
{"formula": "Sr3Au2Zn4", "space_group": "C2/m", "property": "optical response and colour of a metal", "method": {"name": "r²SCAN", "program": "dft", "known_error": "In our tests on 21 metals, its reflectance near 633 nm missed the measured one by 4 percentage points in the median, but by 19 to 28 in copper, TiN and AuAl₂, and in an earlier test by 38 in VN."}, "notes": ["The spectrum is that of independent particles, without local fields or spin–orbit coupling. The free electrons' damping isn't calculated, but taken as 0.1 eV. The transitions between bands are smeared by 0.1 eV, and their lifetimes, which would smooth peaks and dips, are left out.", "A reflectance is a flat surface's at normal incidence, and the colour is that of its mirror reflection in daylight. They and ε are means over polarisations. The film is free-standing and has that mean ε, and the sunlight is AM1.5G. The sphere is far smaller than the wavelength, and a value for a range is a mean over photon energy.", "r²SCAN puts the filled d bands of Au too high, so any transitions from them begin too low, in a true metal by some tenths of an eV.", "The lowest plasmon is taken as the first energy at which ε₁ rises through zero with an ε₂ under 2, or under 5 if that zero is sharp. The strongest peak of energy loss can lie far higher. Over 8 eV ε₁ often grazes zero, so the plasmon can be many eV wide, and another zero could have counted. Its energy hasn't been tested against measurement."], "structure": {"cell": {"a": 11.638, "b": 4.488, "c": 8.904, "beta": 104.36}, "sites": [["Sr", "2a", 0, 0, 0], ["Sr", "4i", 0.3297, 0, 0.3369], ["Au", "4i", 0.39, 0, 0.7254], ["Zn", "4i", 0.0499, 0, 0.3863], ["Zn", "4i", 0.2749, 0, 0.9457]], "relaxed_in": "r²SCAN", "starting_structure": "a calculated one from the Alexandria database"}, "values": {"unscreened_plasma_energy_of_free_electrons_eV": 5.0, "least_unscreened_plasma_energy_over_polarisations_eV": 4.17, "polarisation_of_plasmon_and_onset": "in the direction in which the crystal conducts best", "lowest_plasmon_eV": 9.01, "interband_onset_eV": null, "reflectance_percent": {"450 nm": 60, "550 nm": 62, "633 nm": 64, "650 nm": 66}, "permittivity_at_633_nm": {"ε1": -11, "ε2": 11}, "interband_ε2": {"0.5 eV": 67, "0.75 eV": 29, "1 eV": 14, "1.25 eV": 12, "1.5 eV": 16, "2 eV": 9.8, "3 eV": 3.8, "5 eV": 3.9}, "plasmonic_quality_−ε1/ε2_at_633_nm": 1.1, "colour_CIELAB": {"L*": 83, "a*": -1, "b*": 1, "C*": 1}, "sunlight_absorbed_by_an_opaque_piece_percent": 29, "daylight_through_a_10_nm_film_percent": 42, "width_of_hyperbolic_range_eV": 0.0, "absorption_of_a_small_sphere_in_water_um2_per_um3": {"400 to 700 nm": 28, "700 to 1350 nm": 7.1}, "mean_interband_ε2_from_800_to_2500_nm": 23}, "ground_state": {"method": "r²SCAN", "program": "dft", "energy_above_hull_meV_per_atom": 16, "magnetic_order": "none"}, "notes_on_the_results": {"notes": ["The free electrons' plasma energy is 5.00 eV (5.6 along b, 5.1 at 21° from c and 4.2 at 36° from a). The plasmon is given for light polarised in the direction in which the crystal conducts best. That polarisation's ε₁ first rises through zero at 4.34 eV, but with an ε₂ of 2.7 that is too damped to count as a plasmon. With such a loss a zero counts only if its width is under a fifth of its energy, and this one's width is 2.69 eV. The lowest zero that is sharp, or has little loss, is the plasmon at 9.01 eV.", "Up to 8 eV, the mean ε₂ of the transitions between bands has local peaks of 16 at 1.5 eV and 4.2 at 5.4 eV. For light polarised in the direction in which the crystal conducts best, the ε₂ of the transitions between bands is already over 1 at 0.3 eV, the lowest energy that is looked at, so no onset is given. A clear window, in which it stays under 1 just above the plasmon, is looked for only where the plasmon lies under 5 eV.", "At 633 nm, by axis, ε is −16 + 13i at 29° from c, −16 + 15i along b and −1.9 + 3.2i at 43° from a. Depending on the polarisation, the reflectance runs from 43 to 75%, a contrast of 33 points by the unrounded values.", "Between 0.5 and 5 eV, a small sphere of it in water absorbs with its most prominent peak at 3.45 eV, where its cross-section for each volume is 149 μm² per μm³ and ε is −3.2 + 1.6i for the polarisation that absorbs most. The sphere's plasmon needs ε₁ near −3.5 and a small ε₂.", "From 4.88 eV to 6.84 eV, ε₁ is negative for one polarisation and positive for another, and that is the widest of several such stretches. But to count as hyperbolic it has to be larger in size than ε₂ in both, and no such range is 0.05 eV wide. Within that stretch it comes nearest at 5.76 eV, where ε is −0.86 + 4.4i at 29° from c and 0.81 + 4.2i at 43° from a."]}, "run_times": {"this_property": ["r²SCAN single point with independent-particle optics (9 atoms, 288 k-points, 144-point k-mesh for the optics, 138 bands, k·p interpolation between the k-points): 2.9 min on 4 vCPUs (AMD EPYC)."]}}